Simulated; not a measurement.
{"formula": "PdSb2F12", "space_group": "P-1", "property": "refractive index and optical absorption", "method": {"name": "r²SCAN+rVV10 by independent particles, moved to HSE06's gap, without excitons, local fields, phonons or spin–orbit coupling", "program": "dft", "known_error": "In our tests on 54 crystals with direct gaps over 1.2 eV, it missed the refractive index measured below the gap by 3% on average, while Abbe numbers were about a quarter too high, and absorption near the edge was often only half the measured."}, "notes": ["If this gap lies between the filled and the empty d levels of Pd, excitations within that shell can absorb light far below it.", "The onsets share the error of HSE06's gap. We have no test on such crystals, and in our tests on nine compounds of Pd, Pt or Ir without moments, none an oxide, fluoride or chloride, HSE06 missed the measured gap by 0.3 eV on average, either way.", "Coordinates of k are in the reciprocal axes of the conventional cell."], "caution": "Some of these results are doubtful; see the notes after them.", "structure": {"cell": {"a": 5.03, "b": 5.218, "c": 8.489, "alpha": 77.72, "beta": 87.86, "gamma": 70.39}, "sites": [["Pd", "1a", 0, 0, 0], ["Sb", "2i", 0.2307, 0.5333, 0.7255], ["F", "2i", 0.1476, 0.249, 0.2703], ["F", "2i", 0.1584, 0.2784, 0.6251], ["F", "2i", 0.1769, 0.295, 0.9353], ["F", "2i", 0.2924, 0.7576, 0.8764], ["F", "2i", 0.3139, 0.7619, 0.5463], ["F", "2i", 0.3881, 0.6767, 0.2255]], "relaxed_in": "r²SCAN+rVV10", "starting_structure": "a guess, made by putting other elements into another crystal's structure, and relaxing or resizing it with learned potentials"}, "values": {"refractive_index_at_long_wavelengths": 1.55, "electronic_permittivity": 2.4, "refractive_index_at_589_nm": 1.58, "refractive_index_at_589_nm_by_polarisation": {"at 16° from c": 1.52, "at 31° from b": 1.58, "at 50° from a": 1.63}, "birefringence_at_long_wavelengths": 0.079, "birefringence_at_589_nm": 0.11, "abbe_number": 16, "onset_of_direct_absorption_at_1_per_μm_eV": 2.89, "onset_above_band_gap_eV": 0.02, "onset_of_direct_absorption_at_10_per_μm_eV": 5.81, "direct_absorption_at_589_nm_per_μm": 0, "efficiency_of_an_ideal_solar_cell_0.5_μm_thick_by_direct_absorption_percent": 3.9}, "ground_state": {"method": "r²SCAN+rVV10", "program": "dft", "energy_above_hull_meV_per_atom": 49, "magnetic_order": "none"}, "notes_on_the_results": {"notes": ["Every transition is moved up by 1.98 eV, which makes the least direct gap 2.89 eV, as in HSE06. That is also its band gap, to within 0.02 eV.", "The transition across r²SCAN+rVV10's least direct gap, at a point near k = (0.33, 0.48, −0.17), is weak: its Kane energy 2|p|²/m is 0.02 eV, as a mean over polarisations. No transition at that point up to 3.0 eV higher has a mean Kane energy of 1 eV.", "Some polarisation reaches 1 per μm at 2.89 eV, but from 3.30 to 3.73 eV none does, and only at 5.65 eV do they all. The first polarisation lies at 37° from a and the last at 38° from b, 78° apart. In between, the strongest absorption falls back to 0.00 per μm, at 3.45 eV.", "Up to 10 eV, the mean ε₂, smoothed, has 5 peaks, of which the lowest in energy and the most prominent are 0.19 at 4.3 eV, 0.83 at 6.0 eV, 1.5 at 8.1 eV and 1.8 at 9.5 eV.", "Sunlight (AM1.5G) offers 2.6 mA/cm² above the band gap of 2.87 eV, of which a film 500 nm thick on a mirror, with no reflection at its front, absorbs 1.7. With only the radiative loss of a perfect absorber with that gap, a film's efficiency would be 3.9%. That is as uncertain as the absorption near the edge.", "The shift exceeds the gap that it corrects, so the strength of the absorption near the edge is uncertain. Local fields would lower the index and the absorption most for light polarised perpendicular to its chains. If p, d or f levels of Sb form a band edge, spin–orbit coupling mixes them, which can brighten a weak or forbidden transition, though not one that parity forbids, and can shrink the spread between polarisations.", "A weaker band lies below the main absorption, and the onset at 1 per μm may be either's.", "The remaining notes are on the crystal's structure and ground state.", "The crystal lies 49 meV per atom above another structure of this formula, one from our own calculations in space group R-3.", "In our tests on compounds of Rh, Ir, Pd, Pt or Au with oxygen or a halogen, so narrow a gap in r²SCAN+rVV10 was typically 45 to 65% narrower than HSE06's, which may itself be too wide."]}, "run_times": {"this_property": ["HSE06 single point with band energies (15 atoms, 80 k-points, bands at 9 k-points): 42 s on 16 vCPUs (AMD EPYC).", "r²SCAN+rVV10 single point with independent-particle optics, 2 runs (15 atoms, 168 k-points): 18 s (1 k-point for the optics, 25 empty bands) and 6.0 min (50 empty bands) on 16 vCPUs.", "Together these used 1.9 vCPU-hours."]}}